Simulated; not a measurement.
{"formula": "LaMg9Ag3", "space_group": "C2/m", "property": "orbital make-up of the electronic states", "method": {"name": "r²SCAN, with Löwdin's projections of the states", "program": "our DFT code", "known_error": "In our tests on 61 crystals, our DFT code and VASP agreed within 0.05 eV on a centre and 1 point on a share nine times in ten, but another choice of orbitals often changes a share by 10 to 60% of itself, and typically moves a centre by 0.1 eV, or by 0.3 for an early metal's d and 0.7 for a metal's p."}, "notes": ["Our DFT code projects the states on free atoms' orbitals, made orthogonal by Löwdin's method, and our own script averages over energy, so counts and shares are approximate.", "A shell's centre is the mean energy of the middle 80% of its filled states, over all its element's atoms, and its marks are the means around their 10% and 90% points. Its count includes its share of the bonds, so a formally empty shell has one too.", "Energies are from the Fermi level, and states are counted down to −12 eV, or −17 for La 5d. A shell may have gaps between its marks, so its centre is a mean and needn't be a level. Weight in a distant band can pull a mark far out, and the centre too.", "Densities of states are of both spins, and are converged to about 5%, except beside narrow peaks and in dips. Those at the Fermi level are averaged over about 0.1 eV, so beside a steep edge they take in its tail.", "The d shell of La is wide enough to take in part of the neighbours' states, so its weight in the filled states and at the Fermi level can be too high.", "The f shell of La is empty in the free atom, so its count is mixed in from other states, and its weight in the filled states and at the Fermi level depends much on the projection."], "caution": "Some of these results are doubtful; see the notes after them.", "structure": {"cell": {"a": 5.605, "b": 14.373, "c": 7.463, "beta": 109.37}, "sites": [["La", "2a", 0, 0, 0], ["Mg", "2c", 0, 0, 0.5], ["Mg", "8j", 0.0955, 0.3896, 0.214], ["Mg", "8j", 0.1621, 0.1781, 0.3411], ["Ag", "2d", 0, 0.5, 0.5], ["Ag", "4e", 0.25, 0.25, 0]], "relaxed_in": "r²SCAN", "starting_structure": "a calculated one from the Alexandria database"}, "values": {"filled_shells": {"La 5d": {"electrons_per_atom": 3.2, "centre_eV": -1.16, "lower_mark_eV": -3.9, "upper_mark_eV": -0.2}, "La 4f": {"electrons_per_atom": 0.1, "centre_eV": -0.94, "lower_mark_eV": -3.6, "upper_mark_eV": -0.1}, "Ag 4d": {"electrons_per_atom": 9.9, "centre_eV": -5.19, "lower_mark_eV": -5.8, "upper_mark_eV": -4.4}}, "states_at_the_fermi_level_per_eV_per_atom": 0.47, "mean_states_per_eV_per_atom_in_ranges_from_the_fermi_level": {"−1.5 to 0 eV": 0.46, "−0.3 to 0 eV": 0.55, "0 to 0.3 eV": 0.42, "0 to 1.5 eV": 0.36}, "shares_at_the_fermi_level_percent": {"La 5d": 29, "Ag 4d": 2, "La 4f": 2, "the rest": 67}, "states_at_the_fermi_level_per_eV_per_atom_of_its_element": {"La 5d": 1.77, "La 4f": 0.096, "Ag 4d": 0.036}}, "ground_state": {"method": "r²SCAN", "program": "our DFT code", "energy_above_hull_meV_per_atom": 0, "magnetic_order": "none"}, "notes_on_the_results": {"notes": ["Within 1.5 eV of the Fermi level the density of states, per eV and atom and averaged over about 0.1 eV, is highest (0.57) at −0.25 eV. Within 1.5 eV of the Fermi level it is lowest (0.32) at +0.50 eV.", "The rest of the states lies in shells that aren't named, such as most elements' outer s, or in no orbital, as between the atoms. At the Fermi level it is so large that the named shells are a poor description. Most metals' empty p shells aren't projected on, so their neighbours' counts and shares take in part of that weight."]}, "run_times": {"this_property": ["Our DFT code, r²SCAN single point with density of states (13 atoms, 245 k-points, 1,690-point k-mesh for the density of states): 63 s on 16 vCPUs (AMD EPYC)."]}}